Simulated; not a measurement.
{"formula": "NaBrO3", "space_group": "P2_13", "property": "relaxed structure and ground state", "method": {"name": "rVV10", "program": "VASP 6.6.1", "in_general": "The crystal is relaxed with density functional theory in VASP, a plane-wave PAW code, using rVV10, a nonlocal van der Waals functional, with spin. DFT starts from a learned potential's guess (PET-MAD or PET-OMat) where that lies near the starting structure, and from the starting structure too where the guess goes far. A few collinear magnetic orders are tried wherever a moment survives, and the relaxation keeps the starting symmetry unless such an order lowers it. All this is at 0 K, for perfectly ordered crystals, without zero-point energy, spin–orbit coupling or a Hubbard U. VASP gives the energies, forces and stresses, and our own optimiser moves the atoms and the cell, with the stress corrected for the finite cutoff."}, "values": {"volume_Å3_per_atom": 14.94, "density_g_per_cm3": 3.35, "formation_energy_eV_per_atom": -0.667, "band_gap_eV": 4.15, "least_direct_gap_eV": 4.17, "magnetic_order": "none"}, "structure": {"cell": {"a": 6.686}, "sites": [["Na", "4a", 0.0773, 0.0773, 0.0773], ["Br", "4a", 0.4035, 0.4035, 0.4035], ["O", "12b", 0.0097, 0.2185, 0.3986]], "relaxed_in": "rVV10", "starting_structure": "a measured one from the Crystallography Open Database", "before_relaxation": {"space_group": "P2_13", "cell": {"a": 6.707}, "sites": [["Na", "4a", 0.0775, 0.0775, 0.0775], ["Br", "4a", 0.4067, 0.4067, 0.4067], ["O", "12b", 0.0085, 0.2118, 0.4036]]}}, "measured": ["Measured at an unlisted temperature: a = 6.707 Å (Abrahams and Bernstein, Acta Crystallographica B 33, 3601, 1977; COD 2106225). The relaxed volume is 0.9% smaller. In the measured cell, the relaxed fractional coordinates put every atom within 0.06 Å of its measured place."], "notes_on_the_results": {"notes": ["Relaxed NaBrO₃: space group P2_13, 20 atoms in the primitive cell, 14.94 Å³ per atom, 3.35 g/cm³", "Neighbours: Na has 6 O (3 at 2.39 and 3 at 2.47 Å) [NaO₆ octahedron, angles 81 to 106°]. Br has 3 O at 1.71 Å [BrO₃ trigonal pyramid]. O has 1 Br at 1.71 Å and 2 Na at 2.39 and 2.47 Å.", "Formation energy: −0.667 eV per atom, from bcc Na (space group Im-3m), solid Br₂ (space group Cmce) and O₂ molecules.", "Magnetism: no moments survive from a start with parallel spins.", "Band gap (rVV10): 4.15 eV, indirect, from a point near k = (0.37, 0.03, 0.23) to a point near k = (0.4, 0, 0). At their nearest, the two edges' k-points lie 0.22 Å⁻¹ apart. The least direct gap is 4.17 eV, at a point near k = (0.4, 0, 0). Here k is in the reciprocal axes of the conventional cell."]}, "run_times": {"this_calculation": ["VASP, rVV10 single point, 2 runs (20 atoms): 41 s (5×5×5 k-mesh) and 51 s (3×3×3 k-mesh, spin-polarised, light settings) on 32 vCPUs (AMD EPYC).", "The learned potential PET-OMat, finite-difference Hessian to precondition DFT's relaxation (20 atoms): 10 s on 4 vCPUs (AMD EPYC).", "VASP, rVV10 relaxation (20 atoms, 3×3×3 k-mesh, 4 steps): 83 s on 32 vCPUs (AMD EPYC).", "VASP, rVV10 single point with band energies (20 atoms, 32 k-points, bands at 60 k-points): 64 s on 32 vCPUs (AMD EPYC).", "Together these used 2.1 vCPU-hours."]}}